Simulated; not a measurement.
{"formula": "Fe3RhAs8", "space_group": "P2/m", "property": "relaxed structure and formation energy", "method": {"name": "r²SCAN", "program": "dft", "known_error": "On magnetic metals in our tests, it missed measured formation enthalpies by 0.08 eV per atom and volumes by 2% on average. Its competing phases and elements may have used any of our builds. Put on one zero, their energies agreed within 0.13 meV per atom in nine of ten, but about one magnetic run in fifty ended in another state."}, "notes": ["A learned potential took the relaxation's first steps, and DFT finished it. No distortion of lower symmetry was looked for, except any that an order of spins or orbitals brings, so the crystal may be unstable against one.", "The hull is built from a list of measured and predicted phases of these elements, in the same method. Most of those were relaxed by a learned potential and then loosely by DFT, which in a few left the potential's cell as it was.", "In our tests the cohesive energies of 22 transition metals missed by 0.4 eV per atom on average, and a compound carries its elements' errors in proportion.", "The states at the Fermi level are averaged over about 0.1 eV.", "A label such as Fe1 counts that element's sites, in the structure's order.", "Our list of phases has no other structure of this formula, so none was compared.", "r²SCAN puts the magnetic metals Cr, Fe and Co too low in energy beside many of their compounds, so one that has been made can seem unstable, most of all where that element is among its competing phases. In our tests, the formation energies of CoSb, Co₂P, Zr₂Co, HfCo₂, FeGe, FeSi and Cr₃Si lay about 0.1 to 0.2 eV per atom above measured ones, but those of Pt's alloys with Cr or Fe (CrPt₃, FePt, FePt₃ and Fe₃Pt) lay about as far below.", "r²SCAN can give a metal moments that are too large, or that the real one lacks, and can choose the wrong order."], "structure": {"cell": {"a": 5.282, "b": 2.977, "c": 12.051, "beta": 90.05}, "sites": [["Fe", "1a", 0, 0, 0], ["Fe", "2n", 0.4985, 0.5, 0.7523], ["Rh", "1c", 0, 0, 0.5], ["As", "2m", 0.179, 0, 0.6895], ["As", "2m", 0.1822, 0, 0.1789], ["As", "2n", 0.32, 0.5, 0.933], ["As", "2n", 0.3355, 0.5, 0.4277]], "relaxed_in": "r²SCAN", "before_relaxation": {"source": "a calculated one, made by putting other elements into a structure from the Materials Project or the Crystallography Open Database and relaxing it with the learned potential PET-OMat", "space_group": "P2/m", "cell": {"a": 5.354, "b": 2.942, "c": 12.069, "beta": 90.29}, "sites": [["Fe", "1a", 0, 0, 0], ["Fe", "2n", 0.4968, 0.5, 0.7526], ["Rh", "1c", 0, 0, 0.5], ["As", "2m", 0.1776, 0, 0.6907], ["As", "2m", 0.1875, 0, 0.1767], ["As", "2n", 0.3172, 0.5, 0.9322], ["As", "2n", 0.3367, 0.5, 0.4264]]}}, "values": {"formation_energy_eV_per_atom": -0.231, "energy_above_hull_meV_per_atom": 18, "cohesive_energy_eV_per_atom": 3.76, "band_gap_eV": 0.0, "states_at_fermi_level_per_eV_per_atom": 0.21, "unenhanced_sommerfeld_coefficient_mJ_per_K2_per_mol_of_atoms": 0.5, "density_g_per_cm3": 7.62, "volume_Å3_per_atom": 15.79, "magnetic_order": "ferrimagnetic", "kind_of_order_is_decided_in_this_method": true, "net_moment_μB_per_formula_unit": 0.36, "dimensions_of_bonding": 3, "is_polar": false, "nearest_neighbours_Å": {"Fe–As": 2.34, "Rh–As": 2.47}, "neighbours": {"Fe1 and Fe2": "6 As at 2.34 to 2.40 Å [FeAs₆ octahedron, angles 77 to 103°]", "Rh": "6 As at 2.47 Å and 2 Rh at 2.98 Å [RhAs₆ octahedron, angles 74 to 106°]", "As1": "2 Fe at 2.37 Å, 1 Rh at 2.47 Å and 1 As at 2.48 Å", "As2 and As3": "3 Fe at 2.36 to 2.40 Å and 1 As at 2.48 to 2.49 Å", "As4": "1 Fe at 2.34 Å, 1 As at 2.46 Å and 2 Rh at 2.47 Å"}, "shortest_distances_of_other_pairs_Å": {"Fe–Fe": 2.98}, "lowest_mixture_of_other_formulas": [{"formula": "FeAs2", "space_group": "Pnnm", "share_of_atoms": 0.5, "formation_energy_eV_per_atom": -0.134, "structure_is_from": "the Materials Project"}, {"formula": "RhAs3", "space_group": "Im-3", "share_of_atoms": 0.333, "formation_energy_eV_per_atom": -0.493, "structure_is_from": "the Materials Project"}, {"formula": "FeAs", "space_group": "Pnma", "share_of_atoms": 0.167, "formation_energy_eV_per_atom": -0.105, "structure_is_from": "the Materials Project"}], "energy_above_that_mixture_meV_per_atom": 18}, "notes_on_the_results": {"notes": ["Through its 6 As, Fe1 shares edges with 2 Fe, and corners with 8 Fe (Fe–As–Fe 126 to 127°). Through its 6 As, Fe2 shares edges with 2 Fe, and corners with 4 Fe (Fe–As–Fe 126 to 127°) and 4 Rh. Through its 6 As, Rh shares edges with 2 Rh, and corners with 8 Fe.", "The formation energy is relative to ferromagnetic bcc Fe, fcc Rh and black As (not its usual form)."]}, "run_times": {"relaxation_and_ground_state": ["The learned potential PET-OMat, first guess at the structure, which DFT may not use (12 atoms): 8 s on 4 vCPUs (Intel Xeon).", "r²SCAN single point, 21 runs: from 10 s (12 atoms, 48 k-points, spin-polarised) to 28 min (24 atoms, 120 k-points, spin-polarised, light settings) on 4 vCPUs, summing to 85 min.", "r²SCAN single point, 4 runs (24 atoms, spin-polarised): from 4 s (112 k-points, light settings) to 6 s (240 k-points) on one H100 GPU, summing to 20 s.", "r²SCAN single point, 9 runs (spin-polarised): from 13 s (12 atoms, 240 k-points, light settings) to 65 s (24 atoms, 120 k-points, light settings) on 16 vCPUs, summing to 5.2 min.", "r²SCAN relaxation, 2 runs (12 atoms, spin-polarised, 8 steps): 74 s (216 k-points) and 2.1 min (180 k-points) on 4 vCPUs.", "r²SCAN relaxation, 5 runs (spin-polarised): from 38 s (12 atoms, 216 k-points, 6 steps) to 2.0 min (24 atoms, 120 k-points, 6 steps) on 16 vCPUs, summing to 6.8 min.", "r²SCAN single point, 2 runs (24 atoms, spin-polarised, light settings): 65 s (120 k-points) and 4.5 min (112 k-points) on 16 vCPUs (AMD EPYC).", "r²SCAN single point with band energies (24 atoms, 240 k-points, bands at 322 k-points, spin-polarised): 4.1 min on 16 vCPUs (AMD EPYC).", "Together these used 12 vCPU-hours and 20 s of an H100."]}}